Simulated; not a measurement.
{"formula": "HgS", "space_group": "F-43m", "property": "a calculation that gave no result", "of": {"calculation": "the Boltzmann equation for a metal", "settings": {"spin-orbit": false, "functional": "r2SCAN"}}, "method": {"name": "An attempt at harmonic phonons and their coupling to the electrons by linear response in r²SCAN, without spin–orbit coupling, and then at the Boltzmann equation", "program": "dft"}, "notes": ["The remaining notes are on the crystal's structure and ground state.", "A real form can lie above another if it is made at high pressure or temperature. DFT can also misrank two forms, as r²SCAN puts rutile above anatase, and hcp Co above bcc."], "caution": "The crystal's structure or ground state is in some doubt; see the notes after the results.", "structure": {"cell": {"a": 5.895}, "sites": [["Hg", "4a", 0, 0, 0], ["S", "4c", 0.25, 0.25, 0.25]], "relaxed_in": "r²SCAN+rVV10", "starting_structure": "a measured one from the Crystallography Open Database"}, "ground_state": {"method": "r²SCAN+rVV10", "program": "dft", "energy_above_hull_meV_per_atom": 42, "magnetic_order": "none"}, "notes_on_the_results": {"notes": ["No value is given. The calculation couldn't be completed. There were 2 runs, in which the phonons' mesh, the k-points and the Fermi surface's mesh stood for supercells of the following widths. At 13, 38 and 101 Å, the run couldn't be completed. At 17, 34 and 117 Å, the same happened. For the linear response, the crystal was first relaxed again in r²SCAN, where its volume is 1.7% larger. The second relaxation and the linear response have no dispersion forces.", "The remaining notes are on the crystal's structure and ground state.", "The crystal lies 42 meV per atom above another structure of this formula, a measured one (COD 9012082) in space group P3_221.", "The ground state's bands, in r²SCAN+rVV10, touch or overlap only slightly, and that functional can close a real gap."]}, "run_times": {"this_calculation": ["r²SCAN single point (2 atoms, 6×6×6 k-mesh): 3 s on 4 vCPUs (AMD EPYC).", "r²SCAN relaxation, 2 runs (2 atoms): 7 s (12×12×12 k-mesh, 4 steps) and 7 s (16×16×16 k-mesh, 2 steps) on 4 vCPUs (AMD EPYC).", "r²SCAN DFPT electron–phonon coupling with its ground state, Boltzmann resistivity and Eliashberg equations, stopped by an error, 2 runs (2 atoms): 2.8 min (9×9×9 k-mesh, 3×3×3 q-mesh) and 5.3 min (8×8×8 k-mesh, 4×4×4 q-mesh) on 16 vCPUs (AMD EPYC).", "Together these used 2.2 vCPU-hours."]}}